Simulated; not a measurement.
{"formula": "Sn3O4", "space_group": "P2_1/c", "property": "point defect", "of": {"defect": "O vacancy", "site": ["O", "4e", 0.2313, 0.6802, 0.5028]}, "method": {"name": "HSE06 supercell at one k-point, with the atoms relaxed from where r²SCAN+rVV10 left them after a search in PBEsol, and corrected for its size, with r²SCAN+rVV10's changes of energy in a larger supercell of 112 atoms", "program": "VASP 6.6.1, with our DFT code for the band gap and the permittivities, and pydefect 0.10.1 for the correction", "known_error": "Seven anion vacancies' levels were 0.5 eV from measured ones on average; those tests had no larger supercell and no relaxation in the hybrid."}, "notes": ["An element's sites are numbered in the order in which the structure lists them.", "The remaining notes are on the crystal's structure and ground state.", "The gap in r²SCAN+rVV10 is typically 20 to 30% too narrow, by our tests."], "caution": "Some of these results are doubtful; see the notes after them.", "structure": {"cell": {"a": 8.142, "b": 4.843, "c": 5.751, "beta": 94.85}, "sites": [["Sn", "2a", 0, 0, 0], ["Sn", "4e", 0.3263, 0.0018, 0.7091], ["O", "4e", 0.0965, 0.1975, 0.7245], ["O", "4e", 0.2313, 0.6802, 0.5028]], "relaxed_in": "r²SCAN+rVV10", "starting_structure": "a calculated one from the Materials Cloud three-dimensional crystals database, as copied in the data set Massive Atomic Diversity"}, "values": {"host_band_gap_eV": 2.51, "stable_charges": [2, 0, -1], "further_charges_may_be_stable": true, "transition_levels": [{"charges": "+2/0", "above_valence_band_eV": 0.88, "below_conduction_band_eV": 1.63}, {"charges": "0/-1", "above_valence_band_eV": 2.21, "below_conduction_band_eV": 0.3}]}, "ground_state": {"method": "r²SCAN+rVV10", "program": "our DFT code", "energy_above_hull_meV_per_atom": 25, "magnetic_order": "none"}, "notes_on_the_results": {"notes": ["Charges from +2 to −2 were calculated, in a supercell of 56 atoms whose images lie 9.7 Å apart. There, at one mean-value k-point, away from Γ, VASP relaxed 30 defect structures with PBEsol, and then, with r²SCAN+rVV10, the best at each charge that the defect held. A relaxation stops, often at its first step in the second functional, once it is predicted to gain under 4 meV more in the first or 8 meV in the second, and that gain is counted. One that runs out of steps may have up to 50 meV left. The size correction (after Kumagai and Oba) uses a static permittivity of 10.6 to 11.9 by axis. Each of two sites of O had its own search through the charges. The numbers here are for the site O2, on which the defect costs least in r²SCAN+rVV10, to within 0.1 eV, in mid-gap.", "VASP then relaxed the perfect cell and five of the defect's structures in HSE06, on the same lattice but without dispersion forces. The perfect cell's atoms moved by up to 0.02 Å, which gained 0.03 eV, and the defect's structures were given the same moves beforehand. The valence-band top is the perfect cell's highest level, moved by r²SCAN's step from its k-point to the true top. The gap of 2.51 eV is HSE06's by our DFT code on r²SCAN's structure, plus the 0.02 eV by which relaxing widened it at the cell's k-point. These values leave out spin–orbit coupling, which hardly changes the ground state's gap.", "With r²SCAN+rVV10, VASP also relaxed the states that are stable or nearly so in a larger supercell, of 112 atoms whose images lie 12.7 Å apart, and corrected them likewise. That changed their energies by +0.05 eV at +2, +0.06 eV at +1, +0.04 eV at 0, +0.11 eV at −1 and +0.25 eV at −2. HSE06 wasn't run in that cell, and its energies at those charges are given the same changes.", "As the Fermi level rises through the gap, the defect's charge goes from +2 to 0, then −1. (+2/0) lies 0.88 eV above the valence-band top and 1.63 eV below the conduction-band bottom. It takes more than one electron at once, but there the charge +1 lies 0.03 eV higher, so near that a negative U isn't shown. (0/−1) lies 2.21 eV above the valence-band top and 0.30 eV below the conduction-band bottom.", "Counting from the valence-band top, the study from r²SCAN+rVV10's energies, in HSE06's gap of 2.49 eV on r²SCAN's structure, has (+2/+1) at 0.75 eV; (+1/0) at 0.85 eV; (0/−1) at 2.14 eV.", "At a charge of 0, its 3 nearest Sn (at first 2.06 to 2.10 Å away) move by up to 0.3 Å inwards. At a charge of −1, with one unpaired electron and 42% of the atoms' spin on one Sn, its 3 nearest Sn (at first 2.06 to 2.10 Å away) move by up to 0.2 Å outwards and 0.5 Å inwards. At a charge of +2, its 3 nearest Sn (at first 2.06 to 2.10 Å away) move by 0.3 to 0.7 Å outwards.", "The defect's own relaxation in HSE06 gained 0.01 eV at +2, 0.01 eV at +1, 0.01 eV at 0, 0.01 eV at −1 and 0.01 eV at −2.", "The following capture's numbers are only for information, and aren't settled, since one of its two states isn't counted as stable. At a charge of +2 the defect can capture an electron from the conduction-band bottom, which frees 1.59 eV. The atoms then move, by 11.6 amu^½ Å in mass-weighted distance, and give 0.89 eV to phonons, so the emission peaks at 0.71 eV. Of that relaxation, 0.15 eV is the correction for the cell's size, mostly for the ions' polarisation beyond it. The motion and its forces are only those within the cell. By the forces that set off that motion, the phonons' mean energy is 24 meV, and so the Huang–Rhys factor is 36. That makes the band 0.35 eV wide at half its height in the cold, and 0.52 eV at 300 K. The two states' parabolas cross 0.14 eV up, which is the classical barrier to capture without light. Any error in HSE06's gap passes into these energies. This capture is at the level (+2/+1), 0.91 eV above the valence-band top and 1.59 eV below the conduction-band bottom. That isn't among the levels above, since the state at a charge of +1 misses being stable by 0.03 eV where it comes nearest. In that state, with one unpaired electron and 54% of the atoms' spin on two Sn, its 3 nearest Sn (at first 2.06 to 2.10 Å away) move by up to 0.7 Å outwards and 0.6 Å inwards.", "The levels on the other site are only for information, and are from r²SCAN+rVV10's energies in the first supercell, counted from HSE06's valence-band top. On O1 it costs 0.32 eV more in mid-gap, and has (+2/0) at 1.03 eV; (0/−1) at 2.42 eV. Another site is within 0.1 eV of the cheapest somewhere in the gap, and its acceptor level may differ from the reported site's by over 0.25 eV, so the real crystal may have both sites' levels.", "HSE06 often makes so wide a gap too narrow, by a few tenths of an eV or, in the widest, by over 2 eV, so levels may lie further from one edge or both than is given, and one just inside the true gap may be missed."]}, "run_times": {"this_property": ["Our DFT code, r²SCAN single point, 2 runs (14 atoms): 6 s (48 k-points) and 15 s (160 k-points) on 4 vCPUs.", "Our DFT code, r²SCAN single point with band energies, 4 runs (14 atoms): from 7 s (48 k-points, bands at 24 k-points) to 20 s (48 k-points, bands at 97 k-points) on 4 vCPUs, summing to 46 s.", "Our DFT code, HSE06 single point with band energies (14 atoms, 48 k-points, bands at 7 k-points): 1.8 min on 16 vCPUs (AMD EPYC).", "Our DFT code, r²SCAN DFPT Γ-point phonons, permittivity and Born charges with their ground state (14 atoms, 72 k-points, further k-points of its own for the field's response): 45 s on 16 vCPUs (AMD EPYC).", "pydefect, finite-size charge corrections, 42 runs: 2 to 3 s each on 4 vCPUs, summing to 87 s.", "Its runs, timed or not, include those on the perfect crystal, and the semilocal search for the defect's structures."]}}